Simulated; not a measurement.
{"formula": "AgSCN", "space_group": "Pnnm", "property": "dielectric response", "method": {"name": "r²SCAN perturbation theory, at 0 K", "program": "dft", "known_error": "In our tests against measurements, in r²SCAN, electronic permittivities under 5, in transition metals' compounds, were typically 10% off (4 crystals), and static ones under 20 were 4% off (85, mostly measured at room temperature)."}, "notes": ["The indices and the reflectance, at normal incidence, hold well below the gap and above the vibrations, and the polarisability is by Clausius and Mossotti's relation. A single permittivity is a mean over directions, and the single index and the reflectance follow from the mean electronic permittivity. The principal indices are listed lowest first, and the birefringence is their spread.", "Tensors have x along a and y in the plane of a and b, and a Born tensor is that of the atom at its site's listed position, with a row for each direction of the field.", "The listed frequencies are harmonic, at Γ and transverse, with each degenerate set given once. Stability away from Γ wasn't calculated.", "The remaining notes are on the crystal's structure and ground state.", "r²SCAN puts Cu's and Ag's filled d levels too high, so such a compound's gap is typically 0.6 to 1.1 eV too narrow, and can close."], "caution": "Some of these results are doubtful; see the notes after them.", "values": {"static_permittivity": 7.4, "electronic_permittivity": 3.68, "ionic_permittivity": 3.72, "refractive_index": 1.92, "principal_refractive_indices": [1.789, 1.915, 2.043], "birefringence": 0.254, "reflectance_below_the_gap": 0.099, "electronic_polarisability_Å3_per_formula_unit": 9.12, "static_permittivity_tensor": [[9.98, 0, 0], [0, 4.95, 0], [0, 0, 7.29]], "electronic_permittivity_tensor": [[3.67, 0, 0], [0, 4.17, 0], [0, 0, 3.2]], "born_charges_e": [{"site": "Ag", "mean": 1.08, "tensor": [[1.18, 0.13, 0], [-0.18, 1.06, 0], [0, 0, 0.99]]}, {"site": "C", "mean": 0.58, "tensor": [[0.49, -1.04, 0], [-1.1, 1.48, 0], [0, 0, -0.22]]}, {"site": "N", "mean": -0.93, "tensor": [[-0.99, 0.48, 0], [0.53, -1.49, 0], [0, 0, -0.32]]}, {"site": "S", "mean": -0.73, "tensor": [[-0.69, 0.23, 0], [0.46, -1.05, 0], [0, 0, -0.44]]}], "infrared_active_frequencies_cm-1": [48, 58, 60, 95, 103, 150, 153, 184, 220, 223, 444, 447, 449, 775, 777, 2162, 2172], "permittivity_that_each_adds": [0.02, 1.32, 1.86, 0.21, 0.02, 0.04, 0.02, 0.16, 0.03, 0.0, 0.0, 0.0, 0.0, 0.0, 0.0, 0.02, 0.01], "other_optical_frequencies_cm-1": [13, 22, 24, 34, 48, 54, 75, 76, 86, 89, 112, 135, 137, 138, 163, 174, 194, 216, 216, 443, 444, 444, 454, 455, 775, 779, 2167, 2176], "highest_polar_longitudinal_frequency_cm-1": 2179}, "measured": ["Measured on AgCSN (C2/c): highest zone-centre phonon 2150 cm⁻¹ (powder, Raman)."], "structure": {"cell": {"a": 6.939, "b": 11.259, "c": 4.143}, "sites": [["Ag", "4g", 0.1681, 0.1443, 0], ["C", "4g", 0.3461, 0.8719, 0], ["N", "4g", 0.2492, 0.9567, 0], ["S", "4g", 0.4777, 0.7498, 0]], "relaxed_in": "r²SCAN", "starting_structure": "a calculated one from the Materials Project"}, "ground_state": {"method": "r²SCAN", "program": "dft", "energy_above_hull_meV_per_atom": 276, "magnetic_order": "none"}, "notes_on_the_results": {"notes": ["Of the 3.72 that the ions add to the mean permittivity, 1.86 comes from the vibration at 60 cm⁻¹ (kinetic energy 47% Ag, 23% N, 18% S and 12% C) and 1.32 from that at 58 cm⁻¹ (56% N, 24% Ag and 19% C). The polar vibrations' mean frequency, weighted by what each adds and taken over inverse squares, is 63 cm⁻¹.", "The lowest optical vibration's kinetic energy is 83% Ag and 16% S, and the highest one's 59% C and 40% N.", "The lowest frequency is too near zero to tell whether the crystal would distort, since for such a vibration a real one under 20 cm⁻¹ can't be told from an imaginary one.", "The structure's symmetry forbids piezoelectricity.", "The remaining notes are on the crystal's structure and ground state.", "Another structure of this formula, a measured one (COD 8100412) in space group C2/c, lies 7 meV per atom below the crystal."]}, "run_times": {"this_property": ["r²SCAN DFPT Γ-point phonons, permittivity and Born charges with their ground state (16 atoms, 48 k-points, further k-points of its own for the field's response): 54 s on 16 vCPUs (AMD EPYC)."]}}